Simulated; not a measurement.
{"subject": "A step of wet etching: the Si–N bond of Si(NH₂)₃–NHCH₃, attacked in water by water, with 3 further water molecules", "context": "The cluster is a free molecule that stands for one site of SiCN, with no lattice to hold it. The etchant is met in rinses and every aqueous bath. Clusters and etchants are crossed systematically, so this needn't be a workable etch, and one step's rate isn't a film's etch rate.", "cluster_smiles": "C[NH:2][Si:1](N)(N)N", "etchant_smiles": "[OH2:3]", "numbered_atoms": "1 is the centre, 2 leaves it, and 3 or an atom like it attacks. Protons on N, O, S and halogens are free to move, so the names are of the starting forms.", "total_charge": 0, "method": {"search": "A learned potential (OrbMol-v2), with a correction for the solvent that we fitted to DFT, searched at random for the complexes, intermediates and saddles, with protons passing directly or by way of the other molecules. It kept only paths on which the named etchant breaks the named bond, though a water may bind the centre too, and which leave the cluster's other bonds whole. So an attack by another of the molecules, on another bond or on a capping group may be faster. Most of that search ran on a quicker network that we taught to copy the potential, which then refined the lowest. All structures are closed shells, so no path by way of radicals, or of the solid's own electrons and holes, was searched.", "structures_and_vibrations": "B3LYP-D4 in PySCF, in a C-PCM continuum of water with SMD's radii (but at least 2 Å for metals), then converged the lowest candidates, followed each saddle downhill to both its ends by relaxations in short steps, and gave the vibrations, by differences of its forces. Its basis is def2-SVP on H to F, and def2-TZVP on heavier atoms without the main groups' f functions, with diffuse functions on N, chalcogens and halogens. Every structure, vibration and energy here is from DFT or beyond. ", "energies": "Final energies are single points by PySCF, in the def2-TZVPD basis with density fitting, in SMD's continuum of water at 25 °C, with SMD18's radii for Br and I and at least 2 Å for each metal. Elements past Kr have def2's scalar-relativistic core potentials, and there is no other relativity, no spin–orbit coupling and no counterpoise correction. The second continuum is C-PCM, with 1.2 times the van der Waals radii (1.32 Å for H, and at least 2.4 Å for metals) and no surface tensions. The values in a vacuum are on the same structures. There most ions with two or more negative charges don't bind their last electrons, which only the basis holds in. CCSD(T) is a composite estimate of its basis limit in a vacuum, with ωB97M-V's solvation energy added: Hartree–Fock in quadruple zeta, MP2's correlation extrapolated from triple and quadruple zeta (both by PySCF), and Psi4's DLPNO-CCSD(T) less its local MP2 in triple zeta, with its normal cut-offs, but for a tight one on pairs and looser ones on triples. The bases are jun-cc-pV(n+d)Z for H, B to F and Al to Cl, cc-pwCVnZ for the d block, and aug-cc-pwCVnZ less its highest diffuse shell for the heavier p block, with core potentials from Cu on. The d block's outer cores and the heavier p block's d shells are correlated, and other cores are frozen. On 14 small reactions of ours, the local approximation was 0.014 eV (0.6% of their mean size) from canonical CCSD(T) on average, and at most 0.04 eV (3%), and bound every complex a little too weakly.", "charges_and_bond_orders": "Charges, Wiberg's bond orders (both in intrinsic atomic orbitals) and frontier levels are ωB97M-V's in SMD. Atoms are numbered by their lines in that point's own structure, and angles are in degrees.", "free_energies": "A free energy adds to each method's energy the zero-point and thermal terms of a rigid rotor and harmonic oscillator, with Grimme's free-rotor entropy for soft modes, at 1 mol/L. Each state is the lowest arrangement that was found for it, with no symmetry number or entropy of conformers, so values are for one bond. Changes of conformer and of hydrogen bonds, the moves of protons away from an intermediate's centre or within the reactants' and products' complexes, and a metal's uptake of water are all taken to be fast.", "barriers_and_rates": "The barrier is the largest rise in free energy along the path, from the separate reactants, their complex, or any intermediate that is reached before that rise's top. B3LYP-D4, with estimated thermal terms, judges which minima off the path are so reached. But where such a minimum seemed deep enough to raise the barrier, and its way in lay within about 30 kJ/mol of that top, ωB97M-V at 25 °C settles it for all methods. Every method's barrier is along the path that is lowest by ωB97M-V, which needn't be its own lowest. Rates are Eyring's, with no tunnelling or recrossing. The continuum is that of pure water at 25 °C at every temperature, which is a rough stand-in for a hot or concentrated bath, and its own entropy is counted in the energy. Bringing molecules together costs a gas's entropy here, so a barrier from the separate reactants probably grows too fast with temperature, by roughly 15 kJ/mol in 100 K, and these rates give no reliable activation energy."}, "known_errors": "These calculations missed their check against measurements, in every method. On 31 measured rates of molecules in water, ωB97M-V's barriers are 13 kJ/mol (17%) off on average, which is over a hundredfold in rate. It orders 49 of 53 clearly different pairs of molecules' rates rightly, but its differences are about as far off as the measured ones are large. Against 19 etch rates of Si, Ge and their compounds, each taken as one site's barrier, it's 27 kJ/mol (30%) off, and orders only 16 of 21 clear pairs rightly, so it doesn't predict selectivities. Its 22 activation energies are 30 kJ/mol (51%) too low on average. No molecule tested an oxidation, fluoride's attack on Si, or any bond of Si or Ge but Si–O, and nothing tested HfO₂, ZrO₂, a low-k film or any III–V compound but AlN. For Si–N bonds, ωB97M-V's barriers are 38 kJ/mol (40%) too low on average against six etch rates of silicon nitride, and they wrongly make it faster than silica in dilute HF. In our own tests, three new searches in place of the one, with an earlier and less thorough way of following them up, moved 102 barriers by 4 kJ/mol (6%) on average, 13 of them by over 10, and by at most 26. Converging and vibrating the structures again in a triple-zeta basis on every atom moved 21 smaller cases' barriers by 1.2 kJ/mol (1.4%) on average, and by at most 4. The forces leave out the grid's response. Adding it, on a finer grid, moved 34 structures' free energies by 0.3 kJ/mol on average (0.4% of a typical barrier), and by at most 3.", "separate_reactants": {"about": "The zero of every level is the cluster alone at 1 mol/L, and the etchant together with its waters at 13.8 mol/L, which is pure water's 55.3 shared among such clusters, each in the continuum.", "cluster": {"centre": "Si3", "centre's_charge": 1.72, "centre's_neighbours": [{"atoms": "Si3–N2", "group": "NH(C), which leaves", "length_ang": 1.722, "bond_order": 0.78, "charge": -0.88, "hydrogen_bonds_accepted": 0}, {"atoms": "Si3–N4", "group": "NH₂", "length_ang": 1.725, "bond_order": 0.8, "charge": -1.06, "hydrogen_bonds_accepted": 0, "angle_from_the_leaving_atom": 103}, {"atoms": "Si3–N5", "group": "NH₂", "length_ang": 1.723, "bond_order": 0.8, "charge": -1.06, "hydrogen_bonds_accepted": 0, "angle_from_the_leaving_atom": 105}, {"atoms": "Si3–N6", "group": "NH₂", "length_ang": 1.726, "bond_order": 0.79, "charge": -1.06, "hydrogen_bonds_accepted": 0, "angle_from_the_leaving_atom": 122}], "highest_filled_eV": -8.701, "lowest_empty_eV": 0.886}, "etchant_with_its_waters": {"molecules": "4 H₂O", "highest_filled_eV": -11.552}}, "mechanism": "associative: the centre takes a new group, and the bond breaks afterwards", "lowest_path_found": [{"point": "the reactants' complex", "molecules": "SiCH₁₀N₄ + 4 H₂O", "free_energy_at_25_C_kJ_per_mol": {"ωB97M-V": 9.1, "PBE0-D3(BJ)": -0.2, "r²SCAN-D4": 0.4, "LC-ωPBE-D3(BJ)": 4.7, "CCSD(T)": 10.9, "ωB97M-V in C-PCM": 18.3}, "energy_without_thermal_terms_by_ωB97M-V_kJ_per_mol": -41.7, "centre": "Si3", "centre's_charge": 1.74, "centre's_neighbours": [{"atoms": "Si3–N2", "group": "NH(C), which leaves", "length_ang": 1.736, "bond_order": 0.75, "charge": -0.85, "hydrogen_bonds_accepted": 1}, {"atoms": "Si3–N4", "group": "NH₂", "length_ang": 1.738, "bond_order": 0.76, "charge": -1.01, "hydrogen_bonds_accepted": 1, "angle_from_the_leaving_atom": 103}, {"atoms": "Si3–N5", "group": "NH₂", "length_ang": 1.732, "bond_order": 0.77, "charge": -1.01, "hydrogen_bonds_accepted": 1, "angle_from_the_leaving_atom": 115}, {"atoms": "Si3–N6", "group": "NH₂", "length_ang": 1.712, "bond_order": 0.83, "charge": -1.05, "hydrogen_bonds_accepted": 0, "angle_from_the_leaving_atom": 109}]}, {"point": "saddle 1", "what": "Between the two ends of its descents, Si3–O7 forms.", "unstable_mode_per_cm": "121i", "that_mode_mostly_changes": ["Si3–O7"], "free_energy_at_25_C_kJ_per_mol": {"ωB97M-V": 63.3, "PBE0-D3(BJ)": 60.5, "r²SCAN-D4": 53.3, "LC-ωPBE-D3(BJ)": 60.6, "CCSD(T)": 70.5, "ωB97M-V in C-PCM": 72.7}, "energy_without_thermal_terms_by_ωB97M-V_kJ_per_mol": 11.7, "centre": "Si3", "centre's_charge": 1.73, "centre's_neighbours": [{"atoms": "Si3–N2", "group": "NH₂(C), which leaves", "length_ang": 1.874, "bond_order": 0.5, "charge": -0.62, "hydrogen_bonds_accepted": 0}, {"atoms": "Si3–N4", "group": "NH₂", "length_ang": 1.721, "bond_order": 0.81, "charge": -1.05, "hydrogen_bonds_accepted": 0, "angle_from_the_leaving_atom": 105}, {"atoms": "Si3–N5", "group": "NH₂", "length_ang": 1.721, "bond_order": 0.81, "charge": -1.01, "hydrogen_bonds_accepted": 1, "angle_from_the_leaving_atom": 106}, {"atoms": "Si3–N6", "group": "NH₂", "length_ang": 1.696, "bond_order": 0.87, "charge": -1.03, "hydrogen_bonds_accepted": 0, "angle_from_the_leaving_atom": 108}, {"atoms": "Si3–O7", "group": "OH", "length_ang": 2.563, "bond_order": 0.15, "charge": -0.94, "hydrogen_bonds_accepted": 2, "angle_from_the_leaving_atom": 72}]}, {"point": "intermediate 1", "what": "an adduct", "molecules": "SiCH₁₂N₄O + 3 H₂O", "free_energy_at_25_C_kJ_per_mol": {"ωB97M-V": -11.3, "PBE0-D3(BJ)": -15.2, "r²SCAN-D4": -20.7, "LC-ωPBE-D3(BJ)": -14.3, "CCSD(T)": -10.9, "ωB97M-V in C-PCM": 0.0}, "energy_without_thermal_terms_by_ωB97M-V_kJ_per_mol": -78.1, "centre": "Si3", "centre's_charge": 1.72, "centre's_neighbours": [{"atoms": "Si3–N2", "group": "NH₂(C), which leaves", "length_ang": 2.116, "bond_order": 0.35, "charge": -0.62, "hydrogen_bonds_accepted": 0}, {"atoms": "Si3–N4", "group": "NH₂", "length_ang": 1.774, "bond_order": 0.7, "charge": -1.0, "hydrogen_bonds_accepted": 1, "angle_from_the_leaving_atom": 84}, {"atoms": "Si3–N5", "group": "NH₂", "length_ang": 1.728, "bond_order": 0.81, "charge": -1.04, "hydrogen_bonds_accepted": 0, "angle_from_the_leaving_atom": 88}, {"atoms": "Si3–N6", "group": "NH₂", "length_ang": 1.759, "bond_order": 0.73, "charge": -1.0, "hydrogen_bonds_accepted": 1, "angle_from_the_leaving_atom": 87}, {"atoms": "Si3–O10", "group": "OH", "length_ang": 1.753, "bond_order": 0.58, "charge": -0.91, "hydrogen_bonds_accepted": 1, "angle_from_the_leaving_atom": 176}], "imaginary_modes_counted_as_real_per_cm": ["40i"]}, {"point": "saddle 2", "what": "Between the two ends of its descents, Si3–N2 breaks.", "unstable_mode_per_cm": "56i", "that_mode_mostly_changes": ["N2–Si3"], "free_energy_at_25_C_kJ_per_mol": {"ωB97M-V": -6.2, "PBE0-D3(BJ)": -8.3, "r²SCAN-D4": -12.7, "LC-ωPBE-D3(BJ)": -4.7, "CCSD(T)": -3.2, "ωB97M-V in C-PCM": -0.4}, "energy_without_thermal_terms_by_ωB97M-V_kJ_per_mol": -59.6, "centre": "Si3", "centre's_charge": 1.79, "centre's_neighbours": [{"atoms": "Si3–N2", "group": "NH₂(C), which leaves", "length_ang": 2.979, "bond_order": 0.07, "charge": -0.69, "hydrogen_bonds_accepted": 0}, {"atoms": "Si3–N4", "group": "NH₂", "length_ang": 1.738, "bond_order": 0.75, "charge": -1.0, "hydrogen_bonds_accepted": 1, "angle_from_the_leaving_atom": 74}, {"atoms": "Si3–N5", "group": "NH₂", "length_ang": 1.718, "bond_order": 0.81, "charge": -1.05, "hydrogen_bonds_accepted": 0, "angle_from_the_leaving_atom": 80}, {"atoms": "Si3–N6", "group": "NH₂", "length_ang": 1.738, "bond_order": 0.75, "charge": -1.01, "hydrogen_bonds_accepted": 1, "angle_from_the_leaving_atom": 77}, {"atoms": "Si3–O10", "group": "OH", "length_ang": 1.676, "bond_order": 0.7, "charge": -0.89, "hydrogen_bonds_accepted": 1, "angle_from_the_leaving_atom": 175}]}, {"point": "the products' complex", "molecules": "SiH₉N₃O₂ + CH₅N + 2 H₂O", "free_energy_at_25_C_kJ_per_mol": {"ωB97M-V": -59.3, "PBE0-D3(BJ)": -62.2, "r²SCAN-D4": -75.5, "LC-ωPBE-D3(BJ)": -62.7, "CCSD(T)": -56.5, "ωB97M-V in C-PCM": -44.6}, "energy_without_thermal_terms_by_ωB97M-V_kJ_per_mol": -117.9, "centre": "Si3", "centre's_charge": 1.75, "centre's_neighbours": [{"atoms": "Si3–N2", "group": "NH₂(C), which leaves", "length_ang": 3.75, "bond_order": 0, "charge": -0.66, "hydrogen_bonds_accepted": 1}, {"atoms": "Si3–N4", "group": "NH₃", "length_ang": 2.016, "bond_order": 0.39, "charge": -0.76, "hydrogen_bonds_accepted": 0}, {"atoms": "Si3–N5", "group": "NH₂", "length_ang": 1.731, "bond_order": 0.79, "charge": -1.05, "hydrogen_bonds_accepted": 0}, {"atoms": "Si3–N6", "group": "NH₃", "length_ang": 2.039, "bond_order": 0.38, "charge": -0.76, "hydrogen_bonds_accepted": 0}, {"atoms": "Si3–O7", "group": "OH", "length_ang": 1.669, "bond_order": 0.7, "charge": -0.98, "hydrogen_bonds_accepted": 0}, {"atoms": "Si3–O10", "group": "O", "length_ang": 1.609, "bond_order": 0.9, "charge": -1.09, "hydrogen_bonds_accepted": 2}], "imaginary_modes_counted_as_real_per_cm": ["83i", "20i"]}], "barrier": {"at_25_C_kJ_per_mol": {"ωB97M-V": 63.3, "PBE0-D3(BJ)": 60.7, "r²SCAN-D4": 53.3, "LC-ωPBE-D3(BJ)": 60.6, "CCSD(T)": 70.5, "ωB97M-V in C-PCM": 72.7}, "range_over_the_methods_kJ_per_mol": 19.4, "that_range_as_percent_of_ωB97M-V's_barrier": 31, "by_ωB97M-V_it_runs": "from the separate reactants to saddle 1", "its_parts_by_ωB97M-V_kJ_per_mol": {"energy_in_a_vacuum": 44.5, "the_continuum": -32.9, "zero_point_energy": 8.5, "thermal_enthalpy": -1.1, "minus_T_times_entropy": 44.2}, "the_same_rise_by_the_structures'_B3LYP-D4_kJ_per_mol": 60.8}, "rates": [{"celsius": 25, "barrier_by_ωB97M-V_kJ_per_mol": 63.3, "log10_of_the_rate_per_second_in_pure_water": {"ωB97M-V": 1.7, "PBE0-D3(BJ)": 2.2, "r²SCAN-D4": 3.5, "LC-ωPBE-D3(BJ)": 2.2, "CCSD(T)": 0.4, "ωB97M-V in C-PCM": 0.1}}, {"celsius": 80, "barrier_by_ωB97M-V_kJ_per_mol": 72.2, "log10_of_the_rate_per_second_in_pure_water": {"ωB97M-V": 2.2, "PBE0-D3(BJ)": 2.6, "r²SCAN-D4": 3.7, "LC-ωPBE-D3(BJ)": 2.6, "CCSD(T)": 1.1, "ωB97M-V in C-PCM": 0.8}}, {"celsius": 160, "barrier_by_ωB97M-V_kJ_per_mol": 85.4, "log10_of_the_rate_per_second_in_pure_water": {"ωB97M-V": 2.7, "PBE0-D3(BJ)": 3.0, "r²SCAN-D4": 3.9, "LC-ωPBE-D3(BJ)": 3.0, "CCSD(T)": 1.8, "ωB97M-V in C-PCM": 1.5}}], "net_reaction": {"about": "That bond's reaction with the neutral reagent, between separate molecules in the continuum with no explicit water, each at 1 mol/L but for water, which is pure. Against eight measured equilibria, ωB97M-V's net reactions are 28 kJ/mol (109%) too favourable for the four in which HF replaces a borate's OH, and 6 (47%) off on average for the rest.", "smiles": "CN[Si](N)(N)N + O >> CN + N[Si](N)(N)O", "free_energy_at_25_C_kJ_per_mol": {"ωB97M-V": -56.9, "PBE0-D3(BJ)": -54.3, "r²SCAN-D4": -59.4, "LC-ωPBE-D3(BJ)": -53.8, "CCSD(T)": -56.0, "ωB97M-V in C-PCM": -55.1}, "energy_without_thermal_terms_by_ωB97M-V_kJ_per_mol": -47.4}, "other_saddles_or_held_points": {"about": "These are the structures' own B3LYP-D4 energies, with no thermal terms, above the reactants' complex. None is on the paths above.", "list": [{"between": ["an adduct", "an adduct"], "is_a_saddle": true, "energy_kJ_per_mol": -15.1, "changing_bonds_ang": ["O–H 1.22", "O–H 1.20"]}, {"between": ["the products' complex", "an adduct"], "is_a_saddle": true, "energy_kJ_per_mol": 0.4, "changing_bonds_ang": ["N–Si 2.90"]}, {"between": ["an adduct", "an adduct"], "is_a_saddle": true, "energy_kJ_per_mol": 10.6, "changing_bonds_ang": ["N–H 1.25", "O–H 1.28"]}, {"between": ["intermediate 1", "an adduct"], "is_a_saddle": true, "energy_kJ_per_mol": 62.5, "changing_bonds_ang": ["O–H 1.47", "O–H 1.14", "O–H 1.05", "O–H 1.30"]}, {"between": ["the reactants' complex", "an adduct"], "is_a_saddle": true, "energy_kJ_per_mol": 73.9, "changing_bonds_ang": ["Si–O 2.58"]}, {"between": ["the reactants' complex", "an adduct"], "is_a_saddle": true, "energy_kJ_per_mol": 82.1, "changing_bonds_ang": ["Si–O 2.51"]}]}, "starts_in_the_search": 8443, "series": ["Si(NH₂)₃ bound to N, in which what changes is the group that leaves", "Si(NH₂)₃–NHCH₃ with each etchant"], "structures_ang": {"the separate cluster": ["C -0.129 0.070 -2.218", "N -0.787 -0.070 -0.924", "Si -0.016 -0.029 0.616", "N -1.343 -0.148 1.712", "N 1.010 1.353 0.548", "N 1.052 -1.277 1.146", "H -0.829 0.451 -2.980", "H 0.296 -0.878 -2.601", "H 0.699 0.791 -2.144", "H -1.630 -0.639 -0.977", "H -1.158 -0.276 2.704", "H -2.163 0.440 1.578", "H 1.666 1.537 1.304", "H 0.668 2.224 0.150", "H 0.682 -2.203 1.347", "H 1.982 -1.349 0.738"], "the reactants' complex": ["C 0.863 3.049 -0.092", "N 0.910 1.683 0.444", "Si -0.520 0.709 0.585", "N -0.001 -0.611 1.589", "N -1.048 -0.050 -0.879", "N -1.839 1.701 1.040", "O -0.095 -3.773 -1.084", "O 1.850 -2.086 0.022", "O -2.501 -2.408 -0.397", "O 2.545 0.269 -1.376", "H 0.264 3.065 -1.015", "H 1.877 3.395 -0.348", "H 0.418 3.776 0.610", "H 1.550 1.616 1.237", "H 0.448 -0.366 2.473", "H -0.708 -1.324 1.779", "H -1.563 0.537 -1.534", "H -0.343 -0.578 -1.395", "H -2.788 1.332 1.052", "H -1.719 2.409 1.761", "H 0.606 -3.176 -0.732", "H -0.938 -3.342 -0.824", "H 2.171 -1.371 -0.572", "H 1.234 -1.600 0.633", "H -2.073 -1.517 -0.522", "H -2.681 -2.466 0.553", "H 1.952 0.787 -0.764", "H 2.127 0.341 -2.247"], "saddle 1": ["C -2.292 0.527 0.526", "N -0.911 0.459 -0.017", "Si -0.151 -1.242 -0.220", "N -1.410 -2.211 -0.879", "N 0.937 -1.134 -1.550", "N 0.070 -1.900 1.328", "O 1.649 0.326 0.712", "O 2.014 2.379 -0.811", "O 0.218 1.429 -2.698", "O 0.759 1.198 3.004", "H -2.325 0.010 1.492", "H -2.578 1.579 0.659", "H -2.982 0.042 -0.174", "H -0.277 0.995 0.585", "H -2.214 -2.469 -0.312", "H -1.687 -2.096 -1.852", "H 0.951 -1.935 -2.180", "H 1.880 -0.803 -1.365", "H -0.235 -2.849 1.526", "H 0.777 -1.561 1.970", "H 1.899 1.573 -0.181", "H 2.472 -0.163 0.846", "H 0.839 1.903 -2.094", "H 1.769 3.153 -0.284", "H -0.870 0.941 -0.930", "H 0.442 0.486 -2.526", "H 0.118 0.531 3.290", "H 1.139 0.833 2.134"], "intermediate 1": ["C -0.035 2.716 1.304", "N -0.045 1.841 0.113", "Si -0.956 -0.068 0.138", "N -0.414 -0.127 -1.550", "N -2.447 0.729 0.493", "N 0.241 -0.513 1.346", "O 2.429 -1.862 0.224", "O 2.270 -0.410 -2.151", "O 0.286 -3.633 -0.413", "O -1.612 -1.694 0.162", "H 0.482 2.217 2.134", "H -1.065 2.934 1.617", "H 0.479 3.665 1.093", "H 0.922 1.679 -0.184", "H -0.799 -0.915 -2.071", "H -0.589 0.710 -2.107", "H -2.554 1.719 0.685", "H -3.247 0.197 0.824", "H 0.643 0.213 1.933", "H -0.057 -1.276 1.954", "H -0.424 -2.976 -0.218", "H 1.687 -1.346 0.649", "H 2.667 0.471 -2.088", "H 1.302 -0.278 -1.909", "H -0.470 2.362 -0.660", "H 2.547 -1.396 -0.633", "H -2.352 -1.828 -0.447", "H 1.110 -3.130 -0.236"], "saddle 2": ["C -0.336 3.246 -0.742", "N 0.127 2.290 0.267", "Si -1.057 -0.443 0.306", "N -0.295 -0.262 -1.246", "N -2.478 0.512 0.456", "N 0.103 -0.499 1.599", "O 2.329 -2.072 0.883", "O 2.454 -0.626 -1.508", "O 0.430 -3.998 0.115", "O -1.598 -2.029 0.378", "H -1.426 3.380 -0.654", "H -0.133 2.852 -1.751", "H 0.134 4.244 -0.672", "H -0.038 2.665 1.203", "H -0.651 -0.922 -1.941", "H -0.356 0.673 -1.647", "H -2.392 1.522 0.377", "H -3.123 0.279 1.210", "H 0.513 0.397 1.858", "H -0.254 -0.939 2.449", "H -0.338 -3.393 0.183", "H 2.558 -1.633 0.034", "H 2.862 0.244 -1.382", "H 1.472 -0.471 -1.388", "H 1.138 2.162 0.190", "H 1.560 -1.522 1.198", "H -2.391 -2.238 -0.137", "H 1.187 -3.418 0.363"], "the products' complex": ["C 0.108 0.201 3.561", "N 0.997 0.106 2.398", "Si -0.548 -0.666 -0.930", "N 0.528 -1.858 -2.149", "N -1.980 -1.358 -1.614", "N -1.758 0.392 0.325", "O 0.122 -1.472 0.368", "O 0.894 2.477 0.285", "O 2.173 0.784 -3.093", "O 0.171 0.677 -1.451", "H 0.469 0.894 4.341", "H -0.015 -0.794 4.017", "H -0.887 0.543 3.237", "H 0.429 -0.899 1.144", "H 0.384 -1.653 -3.142", "H 0.336 -2.855 -2.016", "H 1.931 -0.191 2.687", "H -2.911 -0.993 -1.434", "H -2.327 -0.192 0.945", "H -1.205 1.012 0.922", "H -2.401 0.998 -0.194", "H 0.591 1.790 -0.400", "H 1.525 -1.724 -1.965", "H 1.387 0.742 -2.447", "H 0.339 3.254 0.126", "H -1.970 -1.922 -2.458", "H 1.107 1.022 1.952", "H 2.512 1.687 -3.014"]}, "run_times": ["search by a learned potential (OrbMol-v2) plus a model of solvation (28 atoms): 871 s on 32 vCPUs (Intel Xeon).", "convergence of saddles, with the descents to their ends, by B3LYP-D4 in C-PCM water, in PySCF, 8 runs (28 atoms): 431 to 744 s each on 8 vCPUs (AMD EPYC, Intel Xeon).", "relaxation of the lowest candidates by B3LYP-D4 in C-PCM water, in PySCF, 4 runs (28 atoms): 139 to 442 s each on 8 vCPUs (AMD EPYC, Intel Xeon).", "vibrations by B3LYP-D4 in C-PCM water, in PySCF, 6 runs (16 to 28 atoms): 132 to 931 s each on 16 vCPUs (AMD EPYC, Intel Xeon).", "def2-TZVPD single points in PySCF, in four functionals in SMD water, and in ωB97M-V also in C-PCM and a vacuum, 13 runs (3 to 28 atoms): 18 to 1,127 s each on 4 vCPUs (AMD EPYC, Intel Xeon).", "search by a learned potential (OrbMol-v2) plus a model of solvation, 3 runs (12 to 16 atoms): 99 to 287 s each on 16 vCPUs (AMD EPYC).", "relaxation of the lowest candidates by B3LYP-D4 in C-PCM water, in PySCF, 5 runs (3 to 16 atoms): 12 to 153 s each on 4 vCPUs (AMD EPYC).", "vibrations by B3LYP-D4 in C-PCM water, in PySCF, 4 runs (3 to 12 atoms): 7 to 235 s each on 4 vCPUs (AMD EPYC, Intel Xeon).", "search by a learned potential (OrbMol-v2) plus a model of solvation, 2 runs (3 to 7 atoms): 10 to 16 s each on 4 vCPUs (AMD EPYC)."]}